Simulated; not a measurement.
{"series": "surface segregation, as the strain changes (dopant: In; crystal: Si; face: (001)-2×1; cover: H)", "what_changes": "the strain", "about": "These values are gathered from the members' own records, and the series may have further members that aren't given here. A pair of members is compared in the methods that have both. The methods disagree on it if two put it in opposite orders, each by more than any stated margin, and it's otherwise too close to tell if one is within that margin. Signs are counted likewise. A percentage is null where the mean size is within the margin. Agreement between methods doesn't show that they're right.", "quantities": [{"quantity": "the segregation energy from a deep layer to the lowest site in the outermost layer of the atoms that it replaces, with any cover left in place, in eV", "methods_and_checks": ["Plane-wave PAW DFT on slabs in VASP 6.6.1, with no zero-point terms. The structures were relaxed with r²SCAN+rVV10, and any other method is a single point on those. This sort of step missed our check against measurements. Against 6 measured segregation enthalpies on Si(001) and Ge(001), r²SCAN+rVV10 was off by 0.29 eV on average (53% of their mean size), and too low in 4. On the same structures the error was 0.30 eV (53%) in HSE06-D3(BJ), 0.26 eV (47%) in rev-vdW-DF2, 0.28 eV (51%) in RPBE. Of 9 differences over 0.3 eV between those cases, r²SCAN+rVV10 had the right sign in 8, and was off by 0.39 eV (72%) on average. The references are all one laboratory's, from growth that may not have reached equilibrium, and no compound was checked. These checks, and any counts of repeated searches, are from calculations in our DFT code, another code. On our DFT code's structures for 81 cases, VASP's barriers and energies differed from that code's by a mean 0.016 eV in r²SCAN+rVV10 (1.4% of their mean size), by 0.009 eV or less in HSE06-D3(BJ) and RPBE (under 1%), and by 0.031 eV in rev-vdW-DF2 (3%). In the 38 quickest of 64 cases that were repeated whole, r²SCAN+rVV10's values differed by a median 0.013 eV (1%). But three of those searches ended with another path or site, and had values up to fourfold, or 1.5 eV, apart. RPBE has no dispersion term, so can put a state that dispersion binds, as it does a large adsorbed molecule, far too high. The methods' agreement is therefore also counted without it. "], "members": [{"member": "strained by −3.0% in its plane", "r²SCAN+rVV10": -0.55, "rev-vdW-DF2": -0.58, "RPBE": -0.63}, {"member": "strained by −1.5% in its plane", "r²SCAN+rVV10": -0.43, "HSE06-D3(BJ)": -0.45, "rev-vdW-DF2": -0.47, "RPBE": -0.52}, {"member": "none", "r²SCAN+rVV10": -0.28, "HSE06-D3(BJ)": -0.24, "rev-vdW-DF2": -0.35, "RPBE": -0.43}, {"member": "strained by +1.5% in its plane", "note": "Its own record lists a doubt.", "r²SCAN+rVV10": -0.09, "HSE06-D3(BJ)": -0.08, "rev-vdW-DF2": -0.16, "RPBE": -0.22}], "agreement": {"margin": 0.03, "all methods but RPBE": {"on_each_member's_sign": {"agree": 4, "disagree": 0}, "on_each_pair's_order": {"agree": 6, "disagree": 0}}, "all methods": {"on_each_member's_sign": {"agree": 4, "disagree": 0}, "on_each_pair's_order": {"agree": 6, "disagree": 0}}, "rev-vdW-DF2 against r²SCAN+rVV10": {"on_each_member's_sign": {"agree": 4, "disagree": 0}, "on_each_pair's_order": {"agree": 6, "disagree": 0}, "mean_difference": -0.0525, "mean_absolute_difference_as_percent_of_the_mean_size": 15.6, "mean_absolute_difference_in_changes_between_members_as_percent_of_their_mean_size": 9.8}, "HSE06-D3(BJ) against r²SCAN+rVV10": {"on_each_member's_sign": {"agree": 3, "disagree": 0}, "on_each_pair's_order": {"agree": 3, "disagree": 0}, "mean_difference": 0.01, "mean_absolute_difference_as_percent_of_the_mean_size": 8.8, "mean_absolute_difference_in_changes_between_members_as_percent_of_their_mean_size": 17.6}, "RPBE against r²SCAN+rVV10": {"on_each_member's_sign": {"agree": 4, "disagree": 0}, "on_each_pair's_order": {"agree": 6, "disagree": 0}, "mean_difference": -0.112, "mean_absolute_difference_as_percent_of_the_mean_size": 33.3, "mean_absolute_difference_in_changes_between_members_as_percent_of_their_mean_size": 16.3}}}, {"quantity": "the segregation energy from a deep layer to the lowest site in the second outermost layer of the atoms that it replaces, with any cover left in place, in eV", "methods_and_checks": ["Plane-wave PAW DFT on slabs in VASP 6.6.1, with no zero-point terms. The structures were relaxed with r²SCAN+rVV10, and any other method is a single point on those. This sort of step missed our check against measurements. Against 6 measured segregation enthalpies on Si(001) and Ge(001), r²SCAN+rVV10 was off by 0.29 eV on average (53% of their mean size), and too low in 4. On the same structures the error was 0.30 eV (53%) in HSE06-D3(BJ), 0.26 eV (47%) in rev-vdW-DF2, 0.28 eV (51%) in RPBE. Of 9 differences over 0.3 eV between those cases, r²SCAN+rVV10 had the right sign in 8, and was off by 0.39 eV (72%) on average. The references are all one laboratory's, from growth that may not have reached equilibrium, and no compound was checked. These checks, and any counts of repeated searches, are from calculations in our DFT code, another code. On our DFT code's structures for 81 cases, VASP's barriers and energies differed from that code's by a mean 0.016 eV in r²SCAN+rVV10 (1.4% of their mean size), by 0.009 eV or less in HSE06-D3(BJ) and RPBE (under 1%), and by 0.031 eV in rev-vdW-DF2 (3%). In the 38 quickest of 64 cases that were repeated whole, r²SCAN+rVV10's values differed by a median 0.013 eV (1%). But three of those searches ended with another path or site, and had values up to fourfold, or 1.5 eV, apart. RPBE has no dispersion term, so can put a state that dispersion binds, as it does a large adsorbed molecule, far too high. The methods' agreement is therefore also counted without it. "], "members": [{"member": "strained by −3.0% in its plane", "r²SCAN+rVV10": -0.23, "rev-vdW-DF2": -0.25, "RPBE": -0.24}, {"member": "strained by −1.5% in its plane", "r²SCAN+rVV10": -0.21, "HSE06-D3(BJ)": -0.21, "rev-vdW-DF2": -0.23, "RPBE": -0.23}, {"member": "none", "r²SCAN+rVV10": -0.2, "HSE06-D3(BJ)": -0.2, "rev-vdW-DF2": -0.22, "RPBE": -0.27}, {"member": "strained by +1.5% in its plane", "note": "Its own record lists a doubt.", "r²SCAN+rVV10": -0.16, "HSE06-D3(BJ)": -0.2, "rev-vdW-DF2": -0.16, "RPBE": -0.19}], "agreement": {"margin": 0.03, "all methods but RPBE": {"on_each_member's_sign": {"agree": 4, "disagree": 0}, "on_each_pair's_order": {"agree": 1, "disagree": 0, "too_close_to_tell": 5}}, "all methods": {"on_each_member's_sign": {"agree": 4, "disagree": 0}, "on_each_pair's_order": {"agree": 1, "disagree": 0, "too_close_to_tell": 5}}, "rev-vdW-DF2 against r²SCAN+rVV10": {"on_each_member's_sign": {"agree": 4, "disagree": 0}, "on_each_pair's_order": {"agree": 3, "disagree": 0, "too_close_to_tell": 3}, "mean_difference": -0.015, "mean_absolute_difference_as_percent_of_the_mean_size": 7.5, "mean_absolute_difference_in_changes_between_members_as_percent_of_their_mean_size": 27.3}, "HSE06-D3(BJ) against r²SCAN+rVV10": {"on_each_member's_sign": {"agree": 3, "disagree": 0}, "on_each_pair's_order": {"agree": 0, "disagree": 0, "too_close_to_tell": 3}, "mean_difference": -0.0133, "mean_absolute_difference_as_percent_of_the_mean_size": 7.0, "mean_absolute_difference_in_changes_between_members_as_percent_of_their_mean_size": 80.0}, "RPBE against r²SCAN+rVV10": {"on_each_member's_sign": {"agree": 4, "disagree": 0}, "on_each_pair's_order": {"agree": 3, "disagree": 0, "too_close_to_tell": 3}, "mean_difference": -0.0325, "mean_absolute_difference_as_percent_of_the_mean_size": 16.2, "mean_absolute_difference_in_changes_between_members_as_percent_of_their_mean_size": 86.4}}}, {"quantity": "the segregation energy from a deep layer to a bare top site, whose covering atom goes to the gas as half a molecule, in eV", "methods_and_checks": ["Plane-wave PAW DFT on slabs in VASP 6.6.1, with no zero-point terms. The structures were relaxed with r²SCAN+rVV10, and any other method is a single point on those. This sort of step missed our check against measurements. Against 6 measured segregation enthalpies on Si(001) and Ge(001), r²SCAN+rVV10 was off by 0.29 eV on average (53% of their mean size), and too low in 4. On the same structures the error was 0.30 eV (53%) in HSE06-D3(BJ), 0.26 eV (47%) in rev-vdW-DF2, 0.28 eV (51%) in RPBE. Of 9 differences over 0.3 eV between those cases, r²SCAN+rVV10 had the right sign in 8, and was off by 0.39 eV (72%) on average. The references are all one laboratory's, from growth that may not have reached equilibrium, and no compound was checked. These checks, and any counts of repeated searches, are from calculations in our DFT code, another code. On our DFT code's structures for 81 cases, VASP's barriers and energies differed from that code's by a mean 0.016 eV in r²SCAN+rVV10 (1.4% of their mean size), by 0.009 eV or less in HSE06-D3(BJ) and RPBE (under 1%), and by 0.031 eV in rev-vdW-DF2 (3%). In the 38 quickest of 64 cases that were repeated whole, r²SCAN+rVV10's values differed by a median 0.013 eV (1%). But three of those searches ended with another path or site, and had values up to fourfold, or 1.5 eV, apart. RPBE has no dispersion term, so can put a state that dispersion binds, as it does a large adsorbed molecule, far too high. The methods' agreement is therefore also counted without it. "], "members": [{"member": "strained by −3.0% in its plane", "r²SCAN+rVV10": -0.52, "rev-vdW-DF2": -0.53, "RPBE": -0.61}, {"member": "strained by −1.5% in its plane", "r²SCAN+rVV10": -0.61, "HSE06-D3(BJ)": -0.8, "rev-vdW-DF2": -0.6, "RPBE": -0.68}, {"member": "none", "r²SCAN+rVV10": -0.63, "HSE06-D3(BJ)": -0.74, "rev-vdW-DF2": -0.66, "RPBE": -0.78}, {"member": "strained by +1.5% in its plane", "note": "Its own record lists a doubt.", "r²SCAN+rVV10": -0.58, "HSE06-D3(BJ)": -0.73, "rev-vdW-DF2": -0.6, "RPBE": -0.72}], "agreement": {"margin": 0.03, "all methods but RPBE": {"on_each_member's_sign": {"agree": 4, "disagree": 0}, "on_each_pair's_order": {"agree": 3, "disagree": 1, "too_close_to_tell": 2}}, "all methods": {"on_each_member's_sign": {"agree": 4, "disagree": 0}, "on_each_pair's_order": {"agree": 3, "disagree": 2, "too_close_to_tell": 1}}, "rev-vdW-DF2 against r²SCAN+rVV10": {"on_each_member's_sign": {"agree": 4, "disagree": 0}, "on_each_pair's_order": {"agree": 4, "disagree": 0, "too_close_to_tell": 2}, "mean_difference": -0.0125, "mean_absolute_difference_as_percent_of_the_mean_size": 3.0, "mean_absolute_difference_in_changes_between_members_as_percent_of_their_mean_size": 36.1}, "HSE06-D3(BJ) against r²SCAN+rVV10": {"on_each_member's_sign": {"agree": 3, "disagree": 0}, "on_each_pair's_order": {"agree": 0, "disagree": 0, "too_close_to_tell": 3}, "mean_difference": -0.15, "mean_absolute_difference_as_percent_of_the_mean_size": 24.7, "mean_absolute_difference_in_changes_between_members_as_percent_of_their_mean_size": 160.0}, "RPBE against r²SCAN+rVV10": {"on_each_member's_sign": {"agree": 4, "disagree": 0}, "on_each_pair's_order": {"agree": 4, "disagree": 0, "too_close_to_tell": 2}, "mean_difference": -0.113, "mean_absolute_difference_as_percent_of_the_mean_size": 19.2, "mean_absolute_difference_in_changes_between_members_as_percent_of_their_mean_size": 80.6}}}]}